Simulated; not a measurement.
{"formula": "CaAu2F12", "space_group": "C2", "property": "band gap under pressure", "method": {"name": "r²SCAN+rVV10, from cells of slightly less and more volume with the shape and atoms relaxed, at 0 K", "program": "dft", "known_error": "In our tests of r²SCAN on nine mostly stiff crystals without moments, the gap's dE/d ln V was on average 1.0 eV from the measured one and its dE/dP 7 meV per GPa, though a soft crystal's error per GPa can be many times that."}, "notes": ["Its molecules, chains or layers are only weakly bound to one another, so the modulus, and any slope per GPa, is rough.", "The slopes leave out spin–orbit coupling, which can change them.", "The remaining notes are on the crystal's structure and ground state.", "In our tests on compounds of Rh, Ir, Pd, Pt or Au with oxygen or a halogen, the gap in r²SCAN+rVV10 was typically 30 to 50% narrower than HSE06's, which may itself be too wide."], "structure": {"cell": {"a": 5.104, "b": 8.717, "c": 9.591, "beta": 100.35}, "sites": [["Ca", "2a", 0, 0, 0], ["Au", "4c", 0.0849, 0.6629, 0.2642], ["F", "4c", 0.0921, 0.5033, 0.8614], ["F", "4c", 0.1221, 0.8126, 0.8616], ["F", "4c", 0.146, 0.1734, 0.8567], ["F", "4c", 0.1865, 0.6542, 0.6277], ["F", "4c", 0.2171, 0.0135, 0.6218], ["F", "4c", 0.2414, 0.32, 0.6213]], "relaxed_in": "r²SCAN+rVV10", "starting_structure": "a guess, made by putting other elements into another crystal's structure, and relaxing or resizing it with learned potentials"}, "values": {"gap_slope_with_pressure_meV_per_GPa": -69.9, "gap_slope_with_log_volume_eV": 1.38, "least_direct_gap_slope_with_log_volume_eV": 1.56, "hydrostatic_bulk_modulus_GPa": 19.7}, "ground_state": {"method": "r²SCAN+rVV10", "program": "dft", "energy_above_hull_meV_per_atom": 0, "band_gap_eV": 2.47, "band_gap_with_spin_orbit_eV": 2.47, "magnetic_order": "none"}, "notes_on_the_results": {"notes": ["With 2% less and more volume (steps of 0.02 in ln V), and the shape and atoms relaxed, the pressure changes by +0.44 and −0.35 GPa, which is a bulk modulus of 19.7 GPa. Each 1% of volume changes a by 0.37%, b by 0.42% and c by 0.20%, and the angles too.", "The r²SCAN+rVV10 gap changes by −27 meV when squeezed and by +28 meV when stretched, so dE/d ln V is 1.38 eV and dE/dP is −69.9 meV per GPa.", "The least direct gap changes by −31 meV when squeezed and by +32 meV when stretched, so its dE/d ln V is 1.56 eV and its dE/dP is −79.2 meV per GPa.", "The remaining notes are on the crystal's structure and ground state.", "The crystal's relaxation began in space group P1 with 15 atoms in the primitive cell, and ended within 0.03 Å of the higher symmetry of space group C2.", "An estimate puts this formula's other structure higher. It rests on a stored DFT result in the DFT code's r²SCAN, shifted by a fit to the scale of the DFT code's r²SCAN+rVV10. Only the shift depends on a structure that a learned potential relaxed."]}, "run_times": {"this_property": ["r²SCAN+rVV10 relaxation in a fixed cell, 11 runs (15 atoms, 224 k-points): from 28 s (1 step) to 57 s (5 steps) on 16 vCPUs (AMD EPYC), summing to 8.0 min.", "r²SCAN+rVV10 single point with band energies, 3 runs (15 atoms, 60 k-points, bands at 93 k-points): 15 to 19 s each on 16 vCPUs (AMD EPYC), summing to 49 s.", "Together these used 2.4 vCPU-hours."]}}